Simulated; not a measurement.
{"formula": "RbTlTcCl6", "space_group": "P-31c", "property": "magnetic ground state among collinear orders", "method": {"name": "r²SCAN+rVV10", "program": "dft", "known_error": "On insulators without a U in our tests, it told rightly whether a magnet has a net moment or is an antiferromagnet in 124 of 135, missed measured ordered moments by 0.4 μB on average, and gave an order to 9 of 22 that really have none. Its competing phases and elements may have used any of our builds. Put on one zero, their energies agreed within 0.13 meV per atom in nine of ten, but about one magnetic run in fifty ended in another state."}, "notes": ["The moments are spins alone, and a site's is that within a sphere whose radius is about 0.4 of its atom's shortest bond. That holds only a third to three quarters of a 4d or 5d ion's spin.", "The values with spin–orbit coupling rest on a further run, with no atom moved and the spins started along c. All the others leave it out.", "Without a U, the gap in r²SCAN+rVV10 of a compound with moments on an open d shell can be several times too narrow."], "caution": "Some of these results are doubtful; see the notes after them.", "structure": {"cell": {"a": 7.716, "c": 10.48}, "sites": [["Rb", "2c", "1/3", "2/3", 0.25], ["Tl", "2b", 0, 0, 0], ["Tc", "2d", "2/3", "1/3", 0.25], ["Cl", "12i", 0.0869, 0.4125, 0.6201]], "relaxed_in": "r²SCAN+rVV10", "starting_structure": "a calculated one from the Alexandria database"}, "values": {"magnetic_order": "antiferromagnetic", "kind_of_order_is_decided_in_this_method": true, "net_moment_μB_per_formula_unit": 0.0, "site_moments_μB": {"Tc": [2.05, -2.05], "Cl": [0.04, -0.04]}, "with_spin_orbit": {"sizes_of_spin_moments_μB": {"Tc": 2.04}}, "without_it_on_the_same_k_points": {"sizes_of_spin_moments_μB": {"Tc": 2.05}}, "list_of_orders": [{"order": "the ground state's order (spins opposed in all of the Tc–Tc pairs at 6.88 Å)", "energy_meV_per_magnetic_atom": -5.3}, {"order": "spins opposed in 2/3 of the Tc–Tc pairs at 6.88 Å", "energy_meV_per_magnetic_atom": -4.0}, {"order": "spins opposed in half of the Tc–Tc pairs at 6.88 Å", "energy_meV_per_magnetic_atom": -3.5}, {"order": "spins opposed in 1/3 of the Tc–Tc pairs at 6.88 Å", "energy_meV_per_magnetic_atom": -3.0}, {"order": "parallel spins", "energy_meV_per_magnetic_atom": 0}]}, "ground_state": {"method": "r²SCAN+rVV10", "program": "dft", "energy_above_hull_meV_per_atom": 105}, "notes_on_the_results": {"notes": ["By their coarse meshes of k-points, the list's energies can be several meV off.", "Spins are opposed in all of the Tc–Tc pairs at 6.88 Å and in none at 7.72 Å. The spins form alternating (001) layers, 5.2 Å apart. With its spins parallel, the net moment is 3.00 μB per formula unit, which counts the spin outside the spheres too.", "This is the lowest state found from nine collinear starts. The list's distances and energies, per Tc, are from rougher runs with fewer k-points, on the structure relaxed from parallel spins. With the two compared states relaxed and with the full k-points, this state lies 5.3 meV per Tc below parallel spins. The list leaves out the state without moments, which lies at +1567."]}}